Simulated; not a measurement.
{"formula": "Rb5LiSb2", "space_group": "P6_3/mmc", "property": "spin–orbit splittings at the band edges", "method": {"name": "r²SCAN with spin–orbit coupling", "program": "dft", "known_error": "In our tests on 11 semiconductors with no atom heavier than tellurium, r²SCAN's split-off energies were typically 5% under the measured ones (in Carrier and Wei, arXiv:cond-mat/0403409), while its gaps are usually too narrow, and its spin splittings have had only one test against measurement (Sakano et al., arXiv:1205.3005)."}, "notes": ["The bands, and so the gap, were made self-consistent with spin–orbit coupling, with no atom moved.", "The crystal has an inversion, which with time reversal keeps every level twofold, so no band's spins are split.", "The remaining notes are on the crystal's structure and ground state.", "Without spin–orbit coupling, a narrow gap in r²SCAN+rVV10 of a compound of Sb, Te, Hg or Tl can be too wide as well as too narrow."], "values": {"r²SCAN_gap_without_the_coupling_eV": 0.64, "r²SCAN_gap_with_the_coupling_eV": 0.61, "valence_top_at": "M", "conduction_bottom_at": "Γ", "valence_spin_splitting_meV": 0, "valence_spin_splitting_coefficient_α_eV_Å": 0, "conduction_spin_splitting_meV": 0, "conduction_spin_splitting_coefficient_α_eV_Å": 0}, "structure": {"cell": {"a": 6.289, "c": 20.886}, "sites": [["Rb", "2c", "1/3", "2/3", 0.25], ["Rb", "4e", 0, 0, 0.1357], ["Rb", "4f", "1/3", "2/3", 0.052], ["Li", "2d", "1/3", "2/3", 0.75], ["Sb", "4f", "1/3", "2/3", 0.6248]], "relaxed_in": "r²SCAN+rVV10", "starting_structure": "a calculated one from the Alexandria database"}, "ground_state": {"method": "r²SCAN+rVV10", "program": "dft", "energy_above_hull_meV_per_atom": 18, "magnetic_order": "none"}, "notes_on_the_results": {"notes": ["Without the coupling, neither edge is a threefold level that lies clear of the other bands, so no split-off energy is given."]}, "run_times": {"this_property": ["r²SCAN single point, 2 runs (16 atoms): 24 s (32 k-points) and 35 s (72 k-points) on 4 vCPUs (Intel Xeon).", "r²SCAN single point with band energies, 2 runs (16 atoms, 50 k-points): 15 s (bands at 18 k-points) and 22 s (bands at 44 k-points) on 16 vCPUs (Intel Xeon).", "r²SCAN+SOC single point with band energies (16 atoms, 50 k-points, with a search for the band edges over many further k-points): 27 s on 16 vCPUs (Intel Xeon).", "Together these used 21 vCPU-minutes."]}}